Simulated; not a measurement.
{"material": "amorphous Sn₇₂Ga₂₈ oxide", "family": "amorphous oxide semiconductors", "design": {"base": "Sn", "second": "Ga", "second_percent": 28, "third": null, "third_percent": 0, "fourth": null, "fourth_percent": 0}, "nominal_atomic_percent": {"Ga": 9.79, "O": 65.03, "Sn": 25.17}, "method": "One cell of this glass, which learned potentials quenched from the melt and DFT then relaxed. One cell's values scatter about the glass's. Springs kept the hot anions from pairing. So fast a quench leaves more disorder than a real glass has, and the composition may really crystallise or unmix. VASP then calculated the cells in r²SCAN+rVV10 at one k-point, without spin. A cell counts as relaxed if no force is over 0.15 eV/Å. A learned potential proposes how the ions follow a strain or a field, and directions in which it slides are pinned. That can leave one cell's modulus a fifth too high. The moduli are Voigt's averages, an upper bound. Neighbours are counted within 1.32 times the cation's usual distance to its three nearest anions, and their means are over the cations. The mean bond length averages each kind of bond's median. The formation energy is from the elements' crystals and molecules, whose runs had their own cutoff and k-meshes, with no correction. The electrons' responses are plain r²SCAN's. ε∞ is from our DFT code, by perturbation theory on a 3×3×3 mesh, with the cells as VASP had relaxed them. The ions' part of κ is VASP's, with Born charges from a finite field at one k-point. The spectrum is VASP's, of independent electrons on a 3×3×3 mesh, with the empty bands raised by HSE06's shift. Tauc's line is fitted where α is 30,000 to 200,000 per cm, and no gap is given where it ends well below the cells' lowest transitions. The index is at 633 nm, from our DFT code's ε∞, with that spectrum's dispersion.", "check_against_measurements": {"summary": "Against measurements on dense films and bulk glasses of oxides and oxynitrides, this method's mean error, and its root-mean-square error in a change, were: density 1% low and 5% (45 cases); Young's modulus 18% low and 21% (29 cases); index 1% high and 3% (34 cases); dielectric constant κ 3% low and 37% (76 cases); Tauc gap 13% low and 23% (31 cases, and 1 with no value). Over amorphous materials of all sorts, they were 1% high and 2% for 50 bond lengths, and 1% high and 13% for 53 coordination numbers. No formation energy or thermal conductivity was compared. Those cases had ε∞ from VASP's finite field at one k-point, so the index and κ with our DFT code's ε∞ haven't been compared with measurements.", "properties": {"density": {"bar": "met", "least_change_taken_as_resolved": "12%"}, "Young's modulus": {"bar": "missed, with an error in a change of 21% (23% among films), against a bar of 11% and 64% for predicting no change", "least_change_taken_as_resolved": "26%"}, "refractive index": {"bar": "missed, with an error in a change of 4.1% among films, against a bar of 3.5% and 19% for predicting no change", "least_change_taken_as_resolved": "7%"}, "dielectric constant κ": {"bar": "missed, with an error in a change of 37% (45% among films), against a bar of 15% and 90% for predicting no change", "least_change_taken_as_resolved": "57%"}, "mean bond length": {"bar": "missed, with an error in a change of 2.7% among films, against a bar of 2% and 22% for predicting no change", "least_change_taken_as_resolved": "4%"}, "mean coordination number": {"bar": "missed, with an error in a change of 13% (15% among films), against a bar of 10% and 69% for predicting no change", "least_change_taken_as_resolved": "17%"}}}, "atoms_in_the_cell": {"Ga": 10, "O": 65, "Sn": 25}, "density_g_per_cm3": 6.311, "youngs_modulus_gpa": 115.353, "mean_coordination": 5.543, "mean_bond_length_angstrom": 2.031, "formation_energy_ev_per_atom": -1.807, "static_dielectric_constant": 14.19, "refractive_index": 2.086, "bulk_modulus_gpa": 123.564, "shear_modulus_gpa": 42.901, "electronic_dielectric_constant": 4.158, "hse06_gap_between_levels_at_gamma_ev": 2.375, "failures": [], "structure_from_the_learned_potential": {"cubic_cell_side_angstrom": 10.748, "positions_angstrom": {"Ga": [[6.101, 0.34, 5.272], [8.021, 4.767, 5.988], [2.563, 0.339, 0.478], [9.351, 7.396, 3.604], [1.316, 10.05, 8.142], [2.296, 1.958, 3.716], [3.105, 3.939, 6.566], [6.97, 7.743, 6.023], [7.873, 7.295, 0.812], [0.018, 5.985, 10.603]], "O": [[9.249, 2.938, 3.181], [9.724, 4.086, 5.913], [7.319, 10.49, 6.613], [4.552, 10.561, 6.309], [1.349, 9.869, 1.288], [3.047, 1.263, 2.2], [7.706, 2.493, 1.175], [9.659, 0.497, 0.941], [4.979, 5.593, 8.953], [3.462, 7.887, 9.503], [5.868, 10.048, 9.81], [4.926, 4.534, 6.384], [8.333, 1.207, 9.259], [2.662, 5.748, 7.069], [6.665, 5.036, 1.757], [6.337, 3.48, 10.085], [1.516, 1.87, 10.705], [1.242, 5.754, 1.355], [0.164, 7.741, 10.035], [4.399, 5.198, 3.637], [1.336, 3.497, 6.68], [2.054, 0.748, 7.197], [7.456, 3.683, 7.477], [4.003, 9.899, 1.186], [7.621, 0.362, 4.106], [4.517, 7.067, 1.818], [10.391, 2.537, 8.312], [2.286, 10.433, 4.307], [0.106, 10.526, 9.498], [10.643, 10.424, 6.625], [1.474, 3.448, 2.711], [9.543, 5.507, 3.363], [6.39, 7.426, 10.431], [1.605, 5.476, 4.363], [8.372, 8.422, 4.946], [5.56, 7.725, 4.745], [1.196, 4.765, 9.664], [5.159, 10.332, 3.835], [0.029, 6.205, 6.708], [0.179, 8.065, 4.661], [10.238, 8.289, 2.163], [3.271, 8.05, 6.293], [3.508, 4.435, 1.11], [6.857, 0.185, 1.47], [2.609, 7.865, 3.632], [9.646, 5.706, 8.946], [3.74, 2.899, 8.062], [6.911, 4.84, 4.459], [2.957, 10.606, 9.38], [4.83, 1.719, 0.398], [9.125, 1.582, 5.995], [10.204, 3.457, 0.497], [9.072, 5.914, 0.708], [10.071, 10.626, 3.61], [6.213, 2.114, 5.72], [5.859, 8.09, 7.535], [7.875, 6.37, 6.734], [5.877, 1.542, 8.392], [3.439, 2.791, 4.966], [5.476, 2.581, 2.851], [1.132, 8.315, 7.596], [8.47, 8.797, 10.646], [7.592, 7.439, 2.615], [0.692, 2.096, 4.613], [8.667, 8.744, 7.835]], "Sn": [[7.663, 1.679, 7.313], [0.101, 4.495, 7.876], [5.983, 6.402, 3.237], [8.649, 4.238, 1.746], [4.994, 0.646, 2.173], [0.04, 4.036, 4.153], [5.339, 3.663, 1.066], [10.12, 7.493, 8.103], [1.6, 3.747, 0.7], [10.231, 1.683, 10.134], [0.939, 9.373, 3.261], [1.577, 7.022, 5.751], [2.796, 5.984, 2.644], [0.363, 1.649, 6.521], [6.669, 1.236, 10.394], [9.06, 10.279, 5.379], [5.571, 3.879, 8.268], [4.659, 8.339, 0.202], [8.553, 1.077, 2.526], [3.946, 0.874, 7.936], [5.308, 3.558, 4.633], [4.103, 6.961, 7.878], [3.841, 9.192, 4.795], [7.114, 8.773, 9.006], [10.352, 9.35, 0.379]]}}, "structure_relaxed_by_dft": {"cubic_cell_side_angstrom": 10.738, "positions_angstrom": {"Ga": [[6.091, 0.343, 5.266], [8.028, 4.772, 5.988], [2.564, 0.342, 0.474], [9.349, 7.385, 3.597], [1.318, 10.021, 8.131], [2.297, 1.895, 3.733], [3.107, 3.929, 6.558], [6.96, 7.752, 6.029], [7.852, 7.286, 0.81], [0.021, 5.976, 10.592]], "O": [[9.246, 2.921, 3.178], [9.723, 4.066, 5.906], [7.309, 10.476, 6.616], [4.544, 10.548, 6.309], [1.35, 9.859, 1.277], [3.051, 1.267, 2.178], [7.698, 2.496, 1.176], [9.654, 0.494, 0.938], [4.956, 5.585, 8.962], [3.422, 7.884, 9.483], [5.852, 10.076, 9.779], [4.93, 4.541, 6.384], [8.332, 1.209, 9.25], [2.643, 5.734, 7.072], [6.661, 5.041, 1.765], [6.344, 3.491, 10.076], [1.522, 1.874, 10.68], [1.251, 5.758, 1.356], [0.155, 7.733, 10.008], [4.39, 5.204, 3.655], [1.336, 3.485, 6.671], [2.063, 0.739, 7.184], [7.46, 3.69, 7.477], [4.009, 9.884, 1.182], [7.611, 0.351, 4.098], [4.504, 7.046, 1.817], [10.377, 2.526, 8.306], [2.279, 10.463, 4.292], [0.11, 10.517, 9.486], [10.639, 10.393, 6.613], [1.475, 3.43, 2.714], [9.536, 5.493, 3.362], [6.363, 7.434, 10.417], [1.606, 5.483, 4.36], [8.378, 8.406, 4.951], [5.552, 7.736, 4.74], [1.213, 4.753, 9.653], [5.136, 10.334, 3.824], [0.008, 6.18, 6.691], [0.193, 8.057, 4.652], [10.233, 8.273, 2.147], [3.261, 8.04, 6.274], [3.508, 4.429, 1.12], [6.858, 0.18, 1.46], [2.614, 7.901, 3.588], [9.625, 5.673, 8.941], [3.736, 2.9, 8.066], [6.909, 4.852, 4.459], [2.957, 10.584, 9.373], [4.827, 1.726, 0.384], [9.122, 1.573, 5.993], [10.197, 3.456, 0.502], [9.058, 5.906, 0.705], [10.063, 10.608, 3.599], [6.222, 2.123, 5.707], [5.838, 8.077, 7.541], [7.882, 6.379, 6.747], [5.875, 1.559, 8.376], [3.444, 2.78, 4.966], [5.471, 2.585, 2.849], [1.112, 8.282, 7.576], [8.456, 8.792, 10.629], [7.58, 7.448, 2.618], [0.687, 2.079, 4.616], [8.649, 8.746, 7.828]], "Sn": [[7.664, 1.686, 7.307], [0.112, 4.48, 7.875], [5.977, 6.405, 3.244], [8.642, 4.234, 1.748], [4.999, 0.649, 2.157], [0.048, 4.018, 4.149], [5.34, 3.665, 1.063], [10.075, 7.463, 8.084], [1.606, 3.741, 0.708], [10.229, 1.681, 10.128], [0.945, 9.362, 3.245], [1.562, 7.013, 5.767], [2.791, 5.981, 2.657], [0.369, 1.638, 6.524], [6.668, 1.244, 10.378], [9.056, 10.267, 5.374], [5.573, 3.881, 8.264], [4.617, 8.307, 0.205], [8.55, 1.068, 2.523], [3.946, 0.875, 7.94], [5.307, 3.562, 4.629], [4.085, 6.948, 7.871], [3.826, 9.198, 4.789], [7.093, 8.793, 9.0], [10.342, 9.336, 0.369]]}}, "run_times": ["r²SCAN response to a field in our DFT code, 4 runs (100 to 103 atoms): 27 to 31 s each on one H100."]}